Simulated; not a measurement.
{"formula": "MgIn", "space_group": "C2/m", "property": "orbital make-up of the electronic states", "method": {"name": "r²SCAN, with Löwdin's projections of the states", "program": "our DFT code", "known_error": "In our tests on 61 crystals, our DFT code and VASP agreed within 0.05 eV on a centre and 1 point on a share nine times in ten, but another choice of orbitals often changes a share by 10 to 60% of itself, and typically moves a centre by 0.1 eV, or by 0.3 for an early metal's d and 0.7 for a metal's p."}, "notes": ["Our DFT code projects the states on free atoms' orbitals, made orthogonal by Löwdin's method, and our own script averages over energy, so counts and shares are approximate.", "A shell's centre is the mean energy of the middle 80% of its filled states, over all its element's atoms, and its marks are the means around their 10% and 90% points. Its count includes its share of the bonds, so a formally empty shell has one too.", "Energies are from the Fermi level, and states are counted down to −17 eV. A shell may have gaps between its marks, so its centre is a mean and needn't be a level. Weight in a distant band can pull a mark far out, and the centre too.", "Densities of states are of both spins, and are converged to about 5%, except beside narrow peaks and in dips. Those at the Fermi level are averaged over about 0.1 eV, so beside a steep edge they take in its tail.", "The rest of the states lies in shells that aren't named, such as most elements' outer s, or in no orbital, as between the atoms. Most metals' empty p shells aren't projected on, so their neighbours' counts and shares take in part of that weight.", "These states are calculated without spin–orbit coupling, which would split In 5p."], "caution": "The crystal's structure or ground state is in some doubt; see the notes after the results.", "values": {"filled_shells": {"In 5s": {"electrons_per_atom": 1.5, "centre_eV": -5.22, "lower_mark_eV": -8.3, "upper_mark_eV": -1.3}, "In 5p": {"electrons_per_atom": 2.7, "centre_eV": -3.01, "lower_mark_eV": -6.8, "upper_mark_eV": -0.6}}, "states_at_the_fermi_level_per_eV_per_atom": 0.37, "mean_states_per_eV_per_atom_in_ranges_from_the_fermi_level": {"−1.5 to 0 eV": 0.36, "−0.3 to 0 eV": 0.36, "0 to 0.3 eV": 0.4, "0 to 1.5 eV": 0.42}, "shares_at_the_fermi_level_percent": {"In 5p": 60, "In 5s": 15, "the rest": 26}, "states_at_the_fermi_level_per_eV_per_atom_of_its_element": {"In 5s": 0.11, "In 5p": 0.45}}, "structure": {"cell": {"a": 11.5, "b": 3.32, "c": 5.223, "beta": 111.44}, "sites": [["Mg", "4i", 0.1245, 0, 0.2921], ["In", "4i", 0.3768, 0, 0.21]], "relaxed_in": "r²SCAN", "starting_structure": "a calculated one from the Alexandria database"}, "ground_state": {"method": "r²SCAN", "program": "our DFT code", "energy_above_hull_meV_per_atom": 31, "magnetic_order": "none"}, "notes_on_the_results": {"notes": ["Within 1.5 eV of the Fermi level the density of states, per eV and atom and averaged over about 0.1 eV, is highest (0.44) at +0.75 eV. Within 1.5 eV of the Fermi level it is lowest (0.35) at −1.15 eV.", "The remaining notes are on the crystal's structure and ground state.", "The crystal lies 31 meV per atom above another structure of this formula, a measured one (COD 1538230) in space group P4/mmm."]}, "run_times": {"this_property": ["Our DFT code, r²SCAN single point with density of states (4 atoms, 847 k-points, 6,174-point k-mesh for the density of states): 30 s on 16 vCPUs (Intel Xeon)."]}}